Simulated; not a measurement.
{"material": "amorphous CaTiO₃ on GaN", "family": "amorphous insulators on GaN and silicon carbide", "design": {"channel": "GaN", "host": "Ca", "guest": "Ti", "share": 0.5, "nitrogen": 0}, "what": "one periodic stack of amorphous CaTiO₃ and GaN(0001), with two interfaces", "formula": "Ca22Ga120Ti22H18N120O75", "method": "Quenched from the melt with the learned potential PET-MAD, and partly relaxed in r²SCAN with the channel's inner planes held. The barriers use this stack's line-up, HSE06 edges for the channel, and dielectric-dependent PBE0 edges for the vibrating glass. The channel is two mirrored halves, whose backs are capped with hydrogen and face each other across a gap.", "check_against_measurements": {"summary": "Barriers for holes were compared with 18 photoemission values from three groups, mostly of simple oxides on GaN. A change of insulator within one group's values was 0.63 eV off, against 1.03 eV for predicting no change, but among the metal oxides alone it was hardly better than predicting no change. Barriers for electrons failed the same check (1.6 eV off, no better than no change), and oxynitrides, the interface's own dipole and the other properties are unchecked.", "properties": {"barrier for holes": {"bar": "missed, with an error in a change of 0.63 eV, where 0.5 was allowed and predicting no change gives 1.03", "least_change_taken_as_resolved": "0.65 eV"}}, "failed": {"barrier for electrons": "an error in a change of 1.63 eV, against a bar of 0.50 and 1.60 for predicting no change"}}, "known_limit": "Against 12 measured cases on GaN and SiC, ten of this method's conduction edges were within about 0.8 eV, as often high as low. MgO's was about 3 eV too low, and that of an oxide of Al and Ti 1.5 eV too high. So a change in the barrier for electrons between insulators was no better than predicting none.", "caveats": ["By our own rule, a cell is partly crystallised if its cations' strongest Bragg peak is over half a perfect crystal's. Glassy ones have 0.15 to 0.4 of it, and some lie between.", "The hybrid's gaps of these glasses can miss those of real films by about 2 eV either way. Silica's is 9.9 eV against a measured 8.9 (Afanas'ev and Stesmans, 2000), and MgO's barriers on GaN are 2.3 eV for holes and 0.1 for electrons, against a measured 1.2 and 2.8 (Supardan and colleagues, 2019)."], "against_photoemission": "This very pair wasn't compared. In the check's TiO₂ on GaN, the insulator's conduction edge over the channel's valence edge is 0.53 eV above one group's measured value, and the barrier for holes is 0.34 eV above one group's measured value. This design may miss by another amount.", "quench_ps": 14.1, "partly_crystallised": false, "strongest_bragg_peak_of_the_cations": 0.289, "barriers_ev": {"electrons": 1.284, "holes": 1.295}, "r2scan_gap_at_one_k_point_ev": 2.311, "largest_force_left_ev_angstrom": 0.078, "structure_from_learned_potential": {"lattice_angstrom": [[9.567, 5.524, 0.0], [-9.567, 5.524, 0.0], [0.0, 0.0, 47.235]], "sites_fractional": [["Ga", 0.0031, 0.5006, 0.5948], ["Ga", 0.1714, 0.8351, 0.593], ["Ga", 0.0091, 0.002, 0.5928], ["Ga", 0.1703, 0.3369, 0.595], ["Ga", 0.3373, 0.6661, 0.5923], ["Ga", 0.3425, 0.1715, 0.5939], ["Ga", 0.5011, 0.5014, 0.5933], ["Ga", 0.6726, 0.8332, 0.5912], ["Ga", 0.5024, 0.9953, 0.5952], ["Ga", 0.6747, 0.3365, 0.5959], ["Ga", 0.8366, 0.6643, 0.5945], ["Ga", 0.8404, 0.1708, 0.5949], ["N", 0.1697, 0.6674, 0.5807], ["N", 0.3401, 0.0025, 0.5804], ["N", 0.1742, 0.1722, 0.5807], ["N", 0.3348, 0.4994, 0.5794], ["N", 0.504, 0.8328, 0.5794], ["N", 0.5074, 0.3367, 0.5809], ["N", 0.6703, 0.6646, 0.5801], ["N", 0.8411, 0.0037, 0.5808], ["N", 0.6693, 0.1648, 0.582], ["N", 0.8383, 0.4993, 0.58], ["N", 0.0026, 0.8323, 0.5801], ["N", 0.0041, 0.3355, 0.5804], ["Ga", 0.1664, 0.6662, 0.5391], ["Ga", 0.3347, 0.0006, 0.5392], ["Ga", 0.1681, 0.1682, 0.5392], ["Ga", 0.3332, 0.4994, 0.5387], ["Ga", 0.5001, 0.8337, 0.5386], ["Ga", 0.5015, 0.3338, 0.5394], ["Ga", 0.6672, 0.6657, 0.5389], ["Ga", 0.8348, 0.0014, 0.5391], ["Ga", 0.6669, 0.1665, 0.54], ["Ga", 0.8338, 0.4995, 0.5393], ["Ga", 0.9999, 0.8326, 0.539], ["Ga", 0.0006, 0.3339, 0.5393], ["N", 0.0, 0.5, 0.5255], ["N", 0.1667, 0.8333, 0.5255], ["N", 0.0, 0.0, 0.5255], ["N", 0.1667, 0.3333, 0.5255], ["N", 0.3333, 0.6667, 0.5255], ["N", 0.3333, 0.1667, 0.5255], ["N", 0.5, 0.5, 0.5255], ["N", 0.6667, 0.8333, 0.5255], ["N", 0.5, 0.0, 0.5255], ["N", 0.6667, 0.3333, 0.5255], ["N", 0.8333, 0.6667, 0.5255], ["N", 0.8333, 0.1667, 0.5255], ["Ga", 0.0, 0.5, 0.484], ["Ga", 0.1667, 0.8333, 0.484], ["Ga", 0.0, 0.0, 0.484], ["Ga", 0.1667, 0.3333, 0.484], ["Ga", 0.3333, 0.6667, 0.484], ["Ga", 0.3333, 0.1667, 0.484], ["Ga", 0.5, 0.5, 0.484], ["Ga", 0.6667, 0.8333, 0.484], ["Ga", 0.5, 0.0, 0.484], ["Ga", 0.6667, 0.3333, 0.484], ["Ga", 0.8333, 0.6667, 0.484], ["Ga", 0.8333, 0.1667, 0.484], ["N", 0.1667, 0.6667, 0.4705], ["N", 0.3333, 1.0, 0.4705], ["N", 0.1667, 0.1667, 0.4705], ["N", 0.3333, 0.5, 0.4705], ["N", 0.5, 0.8333, 0.4705], ["N", 0.5, 0.3333, 0.4705], ["N", 0.6667, 0.6667, 0.4705], ["N", 0.8333, 1.0, 0.4705], ["N", 0.6667, 0.1667, 0.4705], ["N", 0.8333, 0.5, 0.4705], ["N", 0.0, 0.8333, 0.4705], ["N", 1.0, 0.3333, 0.4705], ["Ga", 0.1667, 0.6667, 0.4291], ["Ga", 0.3333, 1.0, 0.4291], ["Ga", 0.1667, 0.1667, 0.4291], ["Ga", 0.3333, 0.5, 0.4291], ["Ga", 0.5, 0.8333, 0.4291], ["Ga", 0.5, 0.3333, 0.4291], ["Ga", 0.6667, 0.6667, 0.4291], ["Ga", 0.8333, 1.0, 0.4291], ["Ga", 0.6667, 0.1667, 0.4291], ["Ga", 0.8333, 0.5, 0.4291], ["Ga", 0.0, 0.8333, 0.4291], ["Ga", 1.0, 0.3333, 0.4291], ["N", 0.0, 0.5, 0.4155], ["N", 0.1667, 0.8333, 0.4155], ["N", 0.0, 0.0, 0.4155], ["N", 0.1667, 0.3333, 0.4155], ["N", 0.3333, 0.6667, 0.4155], ["N", 0.3333, 0.1667, 0.4155], ["N", 0.5, 0.5, 0.4155], ["N", 0.6667, 0.8333, 0.4155], ["N", 0.5, 0.0, 0.4155], ["N", 0.6667, 0.3333, 0.4155], ["N", 0.8333, 0.6667, 0.4155], ["N", 0.8333, 0.1667, 0.4155], ["Ga", 0.0, 0.5, 0.3741], ["Ga", 0.1667, 0.8333, 0.3741], ["Ga", 0.0, 0.0, 0.3741], ["Ga", 0.1667, 0.3333, 0.3741], ["Ga", 0.3333, 0.6667, 0.3741], ["Ga", 0.3333, 0.1667, 0.3741], ["Ga", 0.5, 0.5, 0.3741], ["Ga", 0.6667, 0.8333, 0.3741], ["Ga", 0.5, 0.0, 0.3741], ["Ga", 0.6667, 0.3333, 0.3741], ["Ga", 0.8333, 0.6667, 0.3741], ["Ga", 0.8333, 0.1667, 0.3741], ["N", 0.1667, 0.6667, 0.3605], ["N", 0.3333, 1.0, 0.3605], ["N", 0.1667, 0.1667, 0.3605], ["N", 0.3333, 0.5, 0.3605], ["N", 0.5, 0.8333, 0.3605], ["N", 0.5, 0.3333, 0.3605], ["N", 0.6667, 0.6667, 0.3605], ["N", 0.8333, 1.0, 0.3605], ["N", 0.6667, 0.1667, 0.3605], ["N", 0.8333, 0.5, 0.3605], ["N", 0.0, 0.8333, 0.3605], ["N", 1.0, 0.3333, 0.3605], ["H", 0.3333, 1.0, 0.3389], ["H", 0.1667, 0.1667, 0.3389], ["H", 0.3333, 0.5, 0.3389], ["H", 0.5, 0.8333, 0.3389], ["H", 0.6667, 0.6667, 0.3389], ["H", 0.6667, 0.1667, 0.3389], ["H", 0.8333, 0.5, 0.3389], ["H", 0.0, 0.8333, 0.3389], ["H", 1.0, 0.3333, 0.3389], ["Ga", 0.9972, 0.4979, 0.0003], ["Ga", 0.165, 0.8291, 0.0032], ["Ga", 0.9946, 0.999, 0.0034], ["Ga", 0.1591, 0.3328, 0.9993], ["Ga", 0.3324, 0.6662, 0.9983], ["Ga", 0.3224, 0.16, 0.0019], ["Ga", 0.4967, 0.4943, 0.9969], ["Ga", 0.6656, 0.8348, 0.9998], ["Ga", 0.4964, 0.0077, 0.9975], ["Ga", 0.6688, 0.3353, 0.0016], ["Ga", 0.8333, 0.6648, 0.0001], ["Ga", 0.8302, 0.1648, 0.9999], ["N", 0.1656, 0.6624, 0.0138], ["N", 0.3299, 0.9984, 0.0147], ["N", 0.1608, 0.1682, 0.0143], ["N", 0.332, 0.4985, 0.0121], ["N", 0.4981, 0.837, 0.0118], ["N", 0.4947, 0.3281, 0.0127], ["N", 0.6627, 0.6643, 0.0121], ["N", 0.8291, 0.9986, 0.0147], ["N", 0.6652, 0.1665, 0.0134], ["N", 0.8338, 0.5007, 0.0149], ["N", 0.9977, 0.8326, 0.0146], ["N", 0.9945, 0.3318, 0.0141], ["Ga", 0.1668, 0.6652, 0.0551], ["Ga", 0.3341, 0.0002, 0.0555], ["Ga", 0.1662, 0.1678, 0.0555], ["Ga", 0.3336, 0.5, 0.0539], ["Ga", 0.4995, 0.8341, 0.0538], ["Ga", 0.4996, 0.3335, 0.0546], ["Ga", 0.6658, 0.666, 0.0541], ["Ga", 0.8321, 0.9999, 0.0555], ["Ga", 0.6665, 0.1661, 0.0547], ["Ga", 0.834, 0.5003, 0.0555], ["Ga", 0.9993, 0.8327, 0.0556], ["Ga", 0.9993, 0.333, 0.055], ["N", 0.0, 0.5, 0.0685], ["N", 0.1667, 0.8333, 0.0685], ["N", 0.0, 0.0, 0.0685], ["N", 0.1667, 0.3333, 0.0685], ["N", 0.3333, 0.6667, 0.0685], ["N", 0.3333, 0.1667, 0.0685], ["N", 0.5, 0.5, 0.0685], ["N", 0.6667, 0.8333, 0.0685], ["N", 0.5, 0.0, 0.0685], ["N", 0.6667, 0.3333, 0.0685], ["N", 0.8333, 0.6667, 0.0685], ["N", 0.8333, 0.1667, 0.0685], ["Ga", 0.0, 0.5, 0.11], ["Ga", 0.1667, 0.8333, 0.11], ["Ga", 0.0, 0.0, 0.11], ["Ga", 0.1667, 0.3333, 0.11], ["Ga", 0.3333, 0.6667, 0.11], ["Ga", 0.3333, 0.1667, 0.11], ["Ga", 0.5, 0.5, 0.11], ["Ga", 0.6667, 0.8333, 0.11], ["Ga", 0.5, 0.0, 0.11], ["Ga", 0.6667, 0.3333, 0.11], ["Ga", 0.8333, 0.6667, 0.11], ["Ga", 0.8333, 0.1667, 0.11], ["N", 0.1667, 0.6667, 0.1235], ["N", 0.3333, 1.0, 0.1235], ["N", 0.1667, 0.1667, 0.1235], ["N", 0.3333, 0.5, 0.1235], ["N", 0.5, 0.8333, 0.1235], ["N", 0.5, 0.3333, 0.1235], ["N", 0.6667, 0.6667, 0.1235], ["N", 0.8333, 1.0, 0.1235], ["N", 0.6667, 0.1667, 0.1235], ["N", 0.8333, 0.5, 0.1235], ["N", 0.0, 0.8333, 0.1235], ["N", 1.0, 0.3333, 0.1235], ["Ga", 0.1667, 0.6667, 0.165], ["Ga", 0.3333, 1.0, 0.165], ["Ga", 0.1667, 0.1667, 0.165], ["Ga", 0.3333, 0.5, 0.165], ["Ga", 0.5, 0.8333, 0.165], ["Ga", 0.5, 0.3333, 0.165], ["Ga", 0.6667, 0.6667, 0.165], ["Ga", 0.8333, 1.0, 0.165], ["Ga", 0.6667, 0.1667, 0.165], ["Ga", 0.8333, 0.5, 0.165], ["Ga", 0.0, 0.8333, 0.165], ["Ga", 1.0, 0.3333, 0.165], ["N", 0.0, 0.5, 0.1785], ["N", 0.1667, 0.8333, 0.1785], ["N", 0.0, 0.0, 0.1785], ["N", 0.1667, 0.3333, 0.1785], ["N", 0.3333, 0.6667, 0.1785], ["N", 0.3333, 0.1667, 0.1785], ["N", 0.5, 0.5, 0.1785], ["N", 0.6667, 0.8333, 0.1785], ["N", 0.5, 0.0, 0.1785], ["N", 0.6667, 0.3333, 0.1785], ["N", 0.8333, 0.6667, 0.1785], ["N", 0.8333, 0.1667, 0.1785], ["Ga", 0.0, 0.5, 0.2199], ["Ga", 0.1667, 0.8333, 0.2199], ["Ga", 0.0, 0.0, 0.2199], ["Ga", 0.1667, 0.3333, 0.2199], ["Ga", 0.3333, 0.6667, 0.2199], ["Ga", 0.3333, 0.1667, 0.2199], ["Ga", 0.5, 0.5, 0.2199], ["Ga", 0.6667, 0.8333, 0.2199], ["Ga", 0.5, 0.0, 0.2199], ["Ga", 0.6667, 0.3333, 0.2199], ["Ga", 0.8333, 0.6667, 0.2199], ["Ga", 0.8333, 0.1667, 0.2199], ["N", 0.1667, 0.6667, 0.2335], ["N", 0.3333, 1.0, 0.2335], ["N", 0.1667, 0.1667, 0.2335], ["N", 0.3333, 0.5, 0.2335], ["N", 0.5, 0.8333, 0.2335], ["N", 0.5, 0.3333, 0.2335], ["N", 0.6667, 0.6667, 0.2335], ["N", 0.8333, 1.0, 0.2335], ["N", 0.6667, 0.1667, 0.2335], ["N", 0.8333, 0.5, 0.2335], ["N", 0.0, 0.8333, 0.2335], ["N", 1.0, 0.3333, 0.2335], ["H", 0.3333, 1.0, 0.2551], ["H", 0.1667, 0.1667, 0.2551], ["H", 0.3333, 0.5, 0.2551], ["H", 0.5, 0.8333, 0.2551], ["H", 0.6667, 0.6667, 0.2551], ["H", 0.6667, 0.1667, 0.2551], ["H", 0.8333, 0.5, 0.2551], ["H", 0.0, 0.8333, 0.2551], ["H", 1.0, 0.3333, 0.2551], ["O", 0.5675, 0.8966, 0.7396], ["Ca", 0.8687, 0.9955, 0.6574], ["O", 0.0077, 0.5027, 0.6345], ["Ca", 0.4414, 0.2651, 0.8521], ["O", 0.3074, 0.027, 0.8458], ["O", 0.9906, 0.5291, 0.7874], ["O", 0.3252, 0.3588, 0.7472], ["O", 0.6261, 0.2362, 0.8462], ["O", 0.8668, 0.1863, 0.6343], ["O", 0.8473, 0.3516, 0.919], ["O", 0.5065, 0.961, 0.6342], ["O", 0.9899, 0.4939, 0.9603], ["O", 0.3275, 0.72, 0.7828], ["O", 0.275, 0.1261, 0.9627], ["Ca", 0.9327, 0.7931, 0.8873], ["O", 0.4898, 0.0374, 0.9596], ["O", 0.761, 0.2748, 0.7894], ["Ti", 0.9992, 0.3376, 0.6589], ["O", 0.6781, 0.8307, 0.6304], ["Ca", 0.0398, 0.2427, 0.8721], ["O", 0.9872, 0.9833, 0.9626], ["O", 0.0013, 0.8689, 0.8428], ["O", 0.8718, 0.2121, 0.8399], ["O", 0.844, 0.1504, 0.9612], ["O", 0.1211, 0.133, 0.7956], ["Ti", 0.4387, 0.766, 0.8804], ["Ca", 0.993, 0.3292, 0.7991], ["O", 0.7958, 0.8077, 0.6883], ["O", 0.9249, 0.1688, 0.765], ["Ti", 0.3396, 0.5021, 0.6557], ["O", 0.7258, 0.4956, 0.6867], ["O", 0.461, 0.6717, 0.6764], ["Ca", 0.1125, 0.5923, 0.7463], ["Ti", 0.5358, 0.8189, 0.6504], ["O", 0.1841, 0.1775, 0.8531], ["O", 0.5111, 0.6443, 0.7869], ["Ti", 0.3665, 0.6213, 0.8073], ["O", 0.8055, 0.5766, 0.9099], ["O", 0.1769, 0.4835, 0.6802], ["Ca", 0.6611, 0.1521, 0.6611], ["O", 0.2304, 0.4336, 0.8043], ["O", 0.4642, 0.489, 0.632], ["O", 0.6867, 0.3621, 0.9628], ["O", 0.121, 0.4216, 0.9093], ["Ti", 0.9726, 0.0293, 0.7638], ["O", 0.687, 0.3421, 0.6343], ["Ti", 0.2725, 0.3055, 0.7854], ["Ca", 0.3511, 0.1827, 0.7155], ["Ca", 0.4835, 0.2441, 0.9427], ["O", 0.3535, 0.6681, 0.6315], ["O", 0.1251, 0.0465, 0.742], ["Ca", 0.1921, 0.6879, 0.6592], ["O", 0.4921, 0.4749, 0.958], ["O", 0.0049, 0.6628, 0.6794], ["O", 0.3208, 0.6126, 0.7303], ["O", 0.3333, 0.6734, 0.9592], ["O", 0.6872, 0.8581, 0.9602], ["O", 0.2829, 0.7542, 0.8945], ["Ca", 0.5273, 0.3635, 0.6594], ["O", 0.8638, 0.3631, 0.6775], ["Ti", 0.7229, 0.3601, 0.7103], ["O", 0.9337, 0.1492, 0.9135], ["Ti", 0.9857, 0.3169, 0.9352], ["Ti", 0.8561, 0.9996, 0.9398], ["O", 0.5444, 0.9514, 0.89], ["Ti", 0.9132, 0.1905, 0.7236], ["Ti", 0.1504, 0.0279, 0.831], ["O", 0.0907, 0.7796, 0.746], ["O", 0.7554, 0.5523, 0.7858], ["O", 0.5777, 0.0135, 0.8058], ["O", 0.1821, 0.9203, 0.7982], ["O", 0.0401, 0.0066, 0.6317], ["Ti", 0.6918, 0.8466, 0.7094], ["Ca", 0.9858, 0.8126, 0.707], ["O", 0.1322, 0.3375, 0.9611], ["Ti", 0.2532, 0.4398, 0.7148], ["Ca", 0.3218, 0.4874, 0.9349], ["Ca", 0.5101, 0.8711, 0.9393], ["O", 0.4193, 0.3275, 0.8024], ["O", 0.1904, 0.8556, 0.6321], ["Ca", 0.9547, 0.7314, 0.7997], ["O", 0.375, 0.0376, 0.7485], ["O", 0.8849, 0.4869, 0.7339], ["Ca", 0.1596, 0.6641, 0.9336], ["O", 0.5978, 0.6849, 0.733], ["O", 0.8861, 0.8709, 0.7799], ["Ti", 0.7045, 0.1729, 0.8223], ["O", 0.0836, 0.3648, 0.7313], ["O", 0.4836, 0.2119, 0.8976], ["O", 0.629, 0.3393, 0.7451], ["O", 0.8592, 0.9941, 0.7271], ["Ti", 0.2001, 0.9487, 0.7597], ["O", 0.8207, 0.8731, 0.9128], ["O", 0.3466, 0.3856, 0.687], ["Ti", 0.8119, 0.4438, 0.7702], ["Ca", 0.5695, 0.4997, 0.7606], ["Ti", 0.1363, 0.9633, 0.9483], ["Ca", 0.681, 0.2001, 0.8896], ["Ti", 0.8279, 0.4894, 0.9409], ["O", 0.8384, 0.642, 0.6324], ["Ca", 0.5981, 0.1012, 0.7578], ["O", 0.9766, 0.1994, 0.6854], ["O", 0.6512, 0.9429, 0.6797], ["O", 0.3468, 0.1655, 0.6335], ["Ti", 0.4774, 0.7277, 0.7523], ["Ti", 0.1935, 0.0093, 0.6477], ["O", 0.397, 0.7177, 0.8412], ["Ca", 0.6728, 0.6627, 0.9341], ["O", 0.553, 0.2251, 0.6926], ["O", 0.4862, 0.6716, 0.9048], ["O", 0.1579, 0.8274, 0.9638], ["O", 0.1338, 0.927, 0.9118], ["Ca", 0.3395, 0.9862, 0.8902], ["O", 0.1862, 0.0024, 0.685], ["O", 0.8432, 0.6496, 0.9619], ["Ca", 0.3601, 0.8969, 0.8166], ["O", 0.7598, 0.1996, 0.7215], ["O", 0.1695, 0.3666, 0.634], ["Ti", 0.8645, 0.5352, 0.658]]}, "structure_after_r2scan": {"lattice_angstrom": [[9.567, 5.524, 0.0], [-9.567, 5.524, 0.0], [0.0, 0.0, 47.235]], "sites_fractional": [["Ga", 0.0019, 0.5005, 0.5948], ["Ga", 0.1703, 0.8353, 0.5927], ["Ga", 0.0073, 0.002, 0.593], ["Ga", 0.1692, 0.3374, 0.5954], ["Ga", 0.3368, 0.6668, 0.5927], ["Ga", 0.3409, 0.1712, 0.5937], ["Ga", 0.4995, 0.5013, 0.5937], ["Ga", 0.6718, 0.8336, 0.5918], ["Ga", 0.5014, 0.996, 0.5951], ["Ga", 0.6731, 0.3369, 0.5958], ["Ga", 0.8356, 0.6647, 0.5941], ["Ga", 0.8398, 0.1713, 0.5953], ["N", 0.169, 0.6673, 0.5808], ["N", 0.3392, 0.0027, 0.5803], ["N", 0.1729, 0.1723, 0.5809], ["N", 0.3337, 0.4999, 0.5797], ["N", 0.5037, 0.8333, 0.5796], ["N", 0.5061, 0.3371, 0.5809], ["N", 0.6688, 0.6651, 0.5804], ["N", 0.8399, 0.0041, 0.581], ["N", 0.6692, 0.1656, 0.5821], ["N", 0.8375, 0.4996, 0.58], ["N", 0.0019, 0.8331, 0.58], ["N", 0.0032, 0.3355, 0.5807], ["Ga", 0.1663, 0.6661, 0.5392], ["Ga", 0.3348, 0.0007, 0.5391], ["Ga", 0.1679, 0.1684, 0.5394], ["Ga", 0.333, 0.4995, 0.5389], ["Ga", 0.5001, 0.8337, 0.5387], ["Ga", 0.5013, 0.334, 0.5395], ["Ga", 0.6669, 0.6658, 0.539], ["Ga", 0.8346, 0.0015, 0.5392], ["Ga", 0.667, 0.1667, 0.5401], ["Ga", 0.8338, 0.4995, 0.5393], ["Ga", 0.9997, 0.8328, 0.5389], ["Ga", 0.0006, 0.3338, 0.5395], ["N", 0.0, 0.5, 0.5255], ["N", 0.1667, 0.8333, 0.5255], ["N", 0.0, 0.0, 0.5255], ["N", 0.1667, 0.3333, 0.5255], ["N", 0.3333, 0.6667, 0.5255], ["N", 0.3333, 0.1667, 0.5255], ["N", 0.5, 0.5, 0.5255], ["N", 0.6667, 0.8333, 0.5255], ["N", 0.5, 0.0, 0.5255], ["N", 0.6667, 0.3333, 0.5255], ["N", 0.8333, 0.6667, 0.5255], ["N", 0.8333, 0.1667, 0.5255], ["Ga", 0.0, 0.5, 0.484], ["Ga", 0.1667, 0.8333, 0.484], ["Ga", 0.0, 0.0, 0.484], ["Ga", 0.1667, 0.3333, 0.484], ["Ga", 0.3333, 0.6667, 0.484], ["Ga", 0.3333, 0.1667, 0.484], ["Ga", 0.5, 0.5, 0.484], ["Ga", 0.6667, 0.8333, 0.484], ["Ga", 0.5, 0.0, 0.484], ["Ga", 0.6667, 0.3333, 0.484], ["Ga", 0.8333, 0.6667, 0.484], ["Ga", 0.8333, 0.1667, 0.484], ["N", 0.1667, 0.6667, 0.4705], ["N", 0.3333, 1.0, 0.4705], ["N", 0.1667, 0.1667, 0.4705], ["N", 0.3333, 0.5, 0.4705], ["N", 0.5, 0.8333, 0.4705], ["N", 0.5, 0.3333, 0.4705], ["N", 0.6667, 0.6667, 0.4705], ["N", 0.8333, 1.0, 0.4705], ["N", 0.6667, 0.1667, 0.4705], ["N", 0.8333, 0.5, 0.4705], ["N", 0.0, 0.8333, 0.4705], ["N", 1.0, 0.3333, 0.4705], ["Ga", 0.1667, 0.6667, 0.4291], ["Ga", 0.3333, 1.0, 0.4291], ["Ga", 0.1667, 0.1667, 0.4291], ["Ga", 0.3333, 0.5, 0.4291], ["Ga", 0.5, 0.8333, 0.4291], ["Ga", 0.5, 0.3333, 0.4291], ["Ga", 0.6667, 0.6667, 0.4291], ["Ga", 0.8333, 1.0, 0.4291], ["Ga", 0.6667, 0.1667, 0.4291], ["Ga", 0.8333, 0.5, 0.4291], ["Ga", 0.0, 0.8333, 0.4291], ["Ga", 1.0, 0.3333, 0.4291], ["N", 0.0, 0.5, 0.4155], ["N", 0.1667, 0.8333, 0.4155], ["N", 0.0, 0.0, 0.4155], ["N", 0.1667, 0.3333, 0.4155], ["N", 0.3333, 0.6667, 0.4155], ["N", 0.3333, 0.1667, 0.4155], ["N", 0.5, 0.5, 0.4155], ["N", 0.6667, 0.8333, 0.4155], ["N", 0.5, 0.0, 0.4155], ["N", 0.6667, 0.3333, 0.4155], ["N", 0.8333, 0.6667, 0.4155], ["N", 0.8333, 0.1667, 0.4155], ["Ga", 0.0, 0.5, 0.3741], ["Ga", 0.1667, 0.8333, 0.3741], ["Ga", 0.0, 0.0, 0.3741], ["Ga", 0.1667, 0.3333, 0.3741], ["Ga", 0.3333, 0.6667, 0.3741], ["Ga", 0.3333, 0.1667, 0.3741], ["Ga", 0.5, 0.5, 0.3741], ["Ga", 0.6667, 0.8333, 0.3741], ["Ga", 0.5, 0.0, 0.3741], ["Ga", 0.6667, 0.3333, 0.3741], ["Ga", 0.8333, 0.6667, 0.3741], ["Ga", 0.8333, 0.1667, 0.3741], ["N", 0.1667, 0.6667, 0.3605], ["N", 0.3333, 1.0, 0.3605], ["N", 0.1667, 0.1667, 0.3605], ["N", 0.3333, 0.5, 0.3605], ["N", 0.5, 0.8333, 0.3605], ["N", 0.5, 0.3333, 0.3605], ["N", 0.6667, 0.6667, 0.3605], ["N", 0.8333, 1.0, 0.3605], ["N", 0.6667, 0.1667, 0.3605], ["N", 0.8333, 0.5, 0.3605], ["N", 0.0, 0.8333, 0.3605], ["N", 1.0, 0.3333, 0.3605], ["H", 0.3333, 1.0, 0.3389], ["H", 0.1667, 0.1667, 0.3389], ["H", 0.3333, 0.5, 0.3389], ["H", 0.5, 0.8333, 0.3389], ["H", 0.6667, 0.6667, 0.3389], ["H", 0.6667, 0.1667, 0.3389], ["H", 0.8333, 0.5, 0.3389], ["H", 0.0, 0.8333, 0.3389], ["H", 1.0, 0.3333, 0.3389], ["Ga", 0.9958, 0.4974, 0.0002], ["Ga", 0.1643, 0.8297, 0.0029], ["Ga", 0.9944, 0.9989, 0.0033], ["Ga", 0.1581, 0.333, 0.9989], ["Ga", 0.3319, 0.6664, 0.9982], ["Ga", 0.3226, 0.1608, 0.0016], ["Ga", 0.4954, 0.494, 0.9969], ["Ga", 0.665, 0.8349, 0.9999], ["Ga", 0.4957, 0.0074, 0.9973], ["Ga", 0.6676, 0.3351, 0.0015], ["Ga", 0.8326, 0.6644, 1.0], ["Ga", 0.8296, 0.1646, 0.9997], ["N", 0.1644, 0.6625, 0.0135], ["N", 0.3293, 0.9988, 0.0145], ["N", 0.1606, 0.1683, 0.014], ["N", 0.3309, 0.4983, 0.0121], ["N", 0.4976, 0.8371, 0.0118], ["N", 0.4943, 0.3284, 0.0127], ["N", 0.6623, 0.6642, 0.012], ["N", 0.8292, 0.9989, 0.0146], ["N", 0.6648, 0.1665, 0.0133], ["N", 0.8331, 0.5002, 0.0148], ["N", 0.9972, 0.8325, 0.0145], ["N", 0.9938, 0.3318, 0.0139], ["Ga", 0.1667, 0.6652, 0.0549], ["Ga", 0.3341, 0.0002, 0.0553], ["Ga", 0.1663, 0.1679, 0.0553], ["Ga", 0.3334, 0.4999, 0.0538], ["Ga", 0.4994, 0.8342, 0.0538], ["Ga", 0.4994, 0.3334, 0.0546], ["Ga", 0.6656, 0.666, 0.054], ["Ga", 0.8321, 1.0, 0.0555], ["Ga", 0.6663, 0.1661, 0.0546], ["Ga", 0.8339, 0.5002, 0.0554], ["Ga", 0.9992, 0.8326, 0.0556], ["Ga", 0.9992, 0.3331, 0.0549], ["N", 0.0, 0.5, 0.0685], ["N", 0.1667, 0.8333, 0.0685], ["N", 0.0, 0.0, 0.0685], ["N", 0.1667, 0.3333, 0.0685], ["N", 0.3333, 0.6667, 0.0685], ["N", 0.3333, 0.1667, 0.0685], ["N", 0.5, 0.5, 0.0685], ["N", 0.6667, 0.8333, 0.0685], ["N", 0.5, 0.0, 0.0685], ["N", 0.6667, 0.3333, 0.0685], ["N", 0.8333, 0.6667, 0.0685], ["N", 0.8333, 0.1667, 0.0685], ["Ga", 0.0, 0.5, 0.11], ["Ga", 0.1667, 0.8333, 0.11], ["Ga", 0.0, 0.0, 0.11], ["Ga", 0.1667, 0.3333, 0.11], ["Ga", 0.3333, 0.6667, 0.11], ["Ga", 0.3333, 0.1667, 0.11], ["Ga", 0.5, 0.5, 0.11], ["Ga", 0.6667, 0.8333, 0.11], ["Ga", 0.5, 0.0, 0.11], ["Ga", 0.6667, 0.3333, 0.11], ["Ga", 0.8333, 0.6667, 0.11], ["Ga", 0.8333, 0.1667, 0.11], ["N", 0.1667, 0.6667, 0.1235], ["N", 0.3333, 1.0, 0.1235], ["N", 0.1667, 0.1667, 0.1235], ["N", 0.3333, 0.5, 0.1235], ["N", 0.5, 0.8333, 0.1235], ["N", 0.5, 0.3333, 0.1235], ["N", 0.6667, 0.6667, 0.1235], ["N", 0.8333, 1.0, 0.1235], ["N", 0.6667, 0.1667, 0.1235], ["N", 0.8333, 0.5, 0.1235], ["N", 0.0, 0.8333, 0.1235], ["N", 1.0, 0.3333, 0.1235], ["Ga", 0.1667, 0.6667, 0.165], ["Ga", 0.3333, 1.0, 0.165], ["Ga", 0.1667, 0.1667, 0.165], ["Ga", 0.3333, 0.5, 0.165], ["Ga", 0.5, 0.8333, 0.165], ["Ga", 0.5, 0.3333, 0.165], ["Ga", 0.6667, 0.6667, 0.165], ["Ga", 0.8333, 1.0, 0.165], ["Ga", 0.6667, 0.1667, 0.165], ["Ga", 0.8333, 0.5, 0.165], ["Ga", 0.0, 0.8333, 0.165], ["Ga", 1.0, 0.3333, 0.165], ["N", 0.0, 0.5, 0.1785], ["N", 0.1667, 0.8333, 0.1785], ["N", 0.0, 0.0, 0.1785], ["N", 0.1667, 0.3333, 0.1785], ["N", 0.3333, 0.6667, 0.1785], ["N", 0.3333, 0.1667, 0.1785], ["N", 0.5, 0.5, 0.1785], ["N", 0.6667, 0.8333, 0.1785], ["N", 0.5, 0.0, 0.1785], ["N", 0.6667, 0.3333, 0.1785], ["N", 0.8333, 0.6667, 0.1785], ["N", 0.8333, 0.1667, 0.1785], ["Ga", 0.0, 0.5, 0.2199], ["Ga", 0.1667, 0.8333, 0.2199], ["Ga", 0.0, 0.0, 0.2199], ["Ga", 0.1667, 0.3333, 0.2199], ["Ga", 0.3333, 0.6667, 0.2199], ["Ga", 0.3333, 0.1667, 0.2199], ["Ga", 0.5, 0.5, 0.2199], ["Ga", 0.6667, 0.8333, 0.2199], ["Ga", 0.5, 0.0, 0.2199], ["Ga", 0.6667, 0.3333, 0.2199], ["Ga", 0.8333, 0.6667, 0.2199], ["Ga", 0.8333, 0.1667, 0.2199], ["N", 0.1667, 0.6667, 0.2335], ["N", 0.3333, 1.0, 0.2335], ["N", 0.1667, 0.1667, 0.2335], ["N", 0.3333, 0.5, 0.2335], ["N", 0.5, 0.8333, 0.2335], ["N", 0.5, 0.3333, 0.2335], ["N", 0.6667, 0.6667, 0.2335], ["N", 0.8333, 1.0, 0.2335], ["N", 0.6667, 0.1667, 0.2335], ["N", 0.8333, 0.5, 0.2335], ["N", 0.0, 0.8333, 0.2335], ["N", 1.0, 0.3333, 0.2335], ["H", 0.3333, 1.0, 0.2551], ["H", 0.1667, 0.1667, 0.2551], ["H", 0.3333, 0.5, 0.2551], ["H", 0.5, 0.8333, 0.2551], ["H", 0.6667, 0.6667, 0.2551], ["H", 0.6667, 0.1667, 0.2551], ["H", 0.8333, 0.5, 0.2551], ["H", 0.0, 0.8333, 0.2551], ["H", 1.0, 0.3333, 0.2551], ["O", 0.5422, 0.8967, 0.7396], ["Ca", 0.8676, 0.9994, 0.6591], ["O", 0.0035, 0.5009, 0.6346], ["Ca", 0.4298, 0.2601, 0.8492], ["O", 0.3014, 0.0227, 0.8447], ["O", 0.9756, 0.5321, 0.7883], ["O", 0.3054, 0.3532, 0.7467], ["O", 0.6133, 0.2324, 0.843], ["O", 0.8656, 0.1886, 0.635], ["O", 0.8412, 0.3467, 0.9186], ["O", 0.5061, 0.9648, 0.634], ["O", 0.9863, 0.4909, 0.96], ["O", 0.3104, 0.7063, 0.7836], ["O", 0.2778, 0.1285, 0.9623], ["Ca", 0.9298, 0.7908, 0.8885], ["O", 0.4881, 0.0342, 0.9593], ["O", 0.755, 0.2698, 0.7877], ["Ti", 0.9958, 0.3416, 0.6593], ["O", 0.6776, 0.8344, 0.631], ["Ca", 0.0326, 0.2349, 0.8712], ["O", 0.9871, 0.9838, 0.9627], ["O", 0.9898, 0.864, 0.8445], ["O", 0.858, 0.2084, 0.8401], ["O", 0.8419, 0.1491, 0.9611], ["O", 0.1349, 0.0993, 0.7915], ["Ti", 0.4327, 0.7642, 0.8803], ["Ca", 0.9836, 0.3392, 0.8002], ["O", 0.8006, 0.8251, 0.6924], ["O", 0.9722, 0.1918, 0.7666], ["Ti", 0.3374, 0.5036, 0.6562], ["O", 0.7188, 0.4972, 0.6859], ["O", 0.4626, 0.6762, 0.6769], ["Ca", 0.1063, 0.6005, 0.7481], ["Ti", 0.5335, 0.8222, 0.6507], ["O", 0.1735, 0.1731, 0.8489], ["O", 0.5021, 0.6441, 0.788], ["Ti", 0.3531, 0.609, 0.8079], ["O", 0.8017, 0.5736, 0.91], ["O", 0.1732, 0.4871, 0.6797], ["Ca", 0.6568, 0.1548, 0.6613], ["O", 0.2151, 0.4214, 0.8046], ["O", 0.4607, 0.4885, 0.6323], ["O", 0.682, 0.3591, 0.9626], ["O", 0.1167, 0.4175, 0.9086], ["Ti", 0.9565, 0.016, 0.7612], ["O", 0.6824, 0.3437, 0.6343], ["Ti", 0.2522, 0.2909, 0.7845], ["Ca", 0.3324, 0.1785, 0.7159], ["Ca", 0.4834, 0.24, 0.9412], ["O", 0.352, 0.6711, 0.6319], ["O", 0.0948, 0.0283, 0.7376], ["Ca", 0.1898, 0.6913, 0.6599], ["O", 0.4891, 0.4748, 0.958], ["O", 0.0002, 0.6622, 0.6786], ["O", 0.3136, 0.6167, 0.7303], ["O", 0.3322, 0.6734, 0.9591], ["O", 0.6849, 0.8565, 0.9603], ["O", 0.279, 0.7552, 0.8952], ["Ca", 0.5191, 0.3593, 0.6599], ["O", 0.8577, 0.3645, 0.6777], ["Ti", 0.7195, 0.3687, 0.7109], ["O", 0.9326, 0.1464, 0.9133], ["Ti", 0.9822, 0.3145, 0.9348], ["Ti", 0.8538, 0.9984, 0.94], ["O", 0.5403, 0.951, 0.888], ["Ti", 0.9148, 0.2028, 0.7256], ["Ti", 0.1413, 0.014, 0.83], ["O", 0.1274, 0.8044, 0.7422], ["O", 0.7339, 0.5408, 0.7884], ["O", 0.5673, 0.0075, 0.8034], ["O", 0.1585, 0.8818, 0.8003], ["O", 0.0346, 0.0063, 0.632], ["Ti", 0.6766, 0.8476, 0.7104], ["Ca", 0.9888, 0.8098, 0.7079], ["O", 0.1309, 0.337, 0.9607], ["Ti", 0.2444, 0.4446, 0.7151], ["Ca", 0.3185, 0.4867, 0.9347], ["Ca", 0.5091, 0.8697, 0.9386], ["O", 0.4078, 0.3332, 0.8006], ["O", 0.1869, 0.8546, 0.6317], ["Ca", 0.9301, 0.7143, 0.8054], ["O", 0.3574, 0.0698, 0.7557], ["O", 0.8763, 0.5087, 0.7348], ["Ca", 0.1573, 0.6636, 0.9341], ["O", 0.5866, 0.6889, 0.7345], ["O", 0.8936, 0.8574, 0.7783], ["Ti", 0.693, 0.1657, 0.8204], ["O", 0.0747, 0.3838, 0.7309], ["O", 0.4812, 0.2106, 0.8956], ["O", 0.622, 0.345, 0.7455], ["O", 0.8274, 0.0005, 0.7317], ["Ti", 0.18, 0.9537, 0.7635], ["O", 0.8172, 0.8706, 0.9132], ["O", 0.3407, 0.389, 0.6873], ["Ti", 0.7978, 0.4449, 0.7704], ["Ca", 0.5516, 0.4954, 0.7623], ["Ti", 0.1369, 0.9663, 0.9481], ["Ca", 0.6801, 0.2038, 0.8864], ["Ti", 0.8244, 0.4859, 0.9408], ["O", 0.8359, 0.6436, 0.632], ["Ca", 0.5774, 0.1064, 0.7565], ["O", 0.971, 0.2029, 0.6875], ["O", 0.6462, 0.9476, 0.6802], ["O", 0.3441, 0.1646, 0.6333], ["Ti", 0.4642, 0.7302, 0.7536], ["Ti", 0.1898, 0.0082, 0.6472], ["O", 0.3863, 0.7086, 0.8416], ["Ca", 0.6705, 0.661, 0.9346], ["O", 0.5489, 0.2263, 0.6943], ["O", 0.4828, 0.6739, 0.9054], ["O", 0.1546, 0.8274, 0.9634], ["O", 0.1345, 0.9332, 0.9116], ["Ca", 0.3368, 0.9855, 0.889], ["O", 0.1864, 0.0011, 0.6842], ["O", 0.8398, 0.6468, 0.9619], ["Ca", 0.3504, 0.8863, 0.8162], ["O", 0.7654, 0.219, 0.7254], ["O", 0.1668, 0.3675, 0.6343], ["Ti", 0.8585, 0.5349, 0.6575]]}, "definitions": "The barrier for holes is the channel's valence edge less the insulator's, and that for electrons is the insulator's conduction edge less the channel's. By our own rule, the glass's valence edge passes over one filled level for every 20 anions, which in oxides usually puts it 0.2 to 0.7 eV under the highest, and with nitrogen can put it further. Its conduction edge passes over up to as many empty levels that are spread over fewer than ten atoms.", "run_times": ["r²SCAN and HSE06 on the channel's crystal (4 atoms): 11 s on 16 vCPUs (Intel Xeon).", "melt, quench and vibrations of the glass with PET-MAD, 6 runs (105 atoms): 1,193 to 3,010 s each on 4 vCPUs (AMD EPYC, Intel Xeon).", "r²SCAN relaxation of the glass in the DFT code, 6 runs (105 atoms): 126 to 550 s each on 16 vCPUs (AMD EPYC, Intel Xeon).", "levels of the glass in the DFT code, once with HSE06 and twice with dielectric-dependent PBE0, 6 runs (105 atoms): 254 to 736 s each on 16 vCPUs (AMD EPYC, Intel Xeon).", "melt and quench of the insulator on the channel with PET-MAD, 10 runs (287 atoms): 1,494 to 7,200 s each on 16 vCPUs (AMD EPYC).", "r²SCAN relaxation of the stack in the DFT code, 10 runs (377 atoms): 520 to 1,186 s each on 16 vCPUs (AMD EPYC, Intel Xeon)."]}